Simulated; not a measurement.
{"formula": "Ge", "space_group": "Fd-3m", "property": "point defect", "of": {"defect": "interstitial H"}, "method": {"name": "HSE06 supercell at one k-point, with the atoms held where r²SCAN left them after a search in PBEsol, and corrected for its size", "program": "VASP 6.6.1, with our DFT code for the band gap and the permittivities, and pydefect 0.10.1 for the correction", "known_error": "Hydrogen's levels were 0.09 eV from measured ones on average in eight semiconductors."}, "notes": ["Charges from +1 to −1 were calculated, in a supercell of 68 atoms whose images lie 10.8 Å apart. There, at one mean-value k-point, away from Γ, VASP relaxed eleven defect structures with PBEsol, and then, with r²SCAN, the best at each charge that the defect held. A relaxation stops, often at its first step in the second functional, once it is predicted to gain under 4 meV more in the first or 8 meV in the second, and that gain is counted. One that runs out of steps may have up to 50 meV left. The size correction (after Kumagai and Oba) uses a static permittivity of 11.6.", "Only its likeliest places were calculated, so a lower one may have been missed. Only the nearest neighbours are listed, so longer bonds may be left out."], "caution": "Some of these results are doubtful; see the notes after them.", "values": {"host_band_gap_eV": 1.42, "stable_charges": [1, -1], "further_charges_may_be_stable": true, "transition_levels": [{"charges": "+1/-1", "above_valence_band_eV": 1.39, "below_conduction_band_eV": 0.03}]}, "structure": {"origin_choice": 2, "cell": {"a": 15.249}, "sites": [["Ge", "8a", 0.125, 0.125, 0.125], ["Ge", "32e", 0.2169, 0.2169, 0.2169], ["Ge", "96g", 0.0674, 0.0674, 0.3704]], "relaxed_in": "r²SCAN", "starting_structure": "a calculated one from the Materials Project"}, "ground_state": {"method": "r²SCAN", "program": "our DFT code", "energy_above_hull_meV_per_atom": 45, "magnetic_order": "none"}, "notes_on_the_results": {"notes": ["VASP then ran HSE06 on three of the defect's structures and on the perfect cell, with the atoms held. Those are the states that were stable in r²SCAN or might become so, and the hybrid hasn't tested any other charge. The valence-band top is the perfect cell's highest level, moved by r²SCAN's step from its k-point to the true top, and the gap of 1.4 eV is HSE06's by our DFT code.", "As the Fermi level rises through the gap, the defect's charge goes from +1 to −1. (+1/−1) lies 1.39 eV above the valence-band top and 0.03 eV below the conduction-band bottom. It takes more than one electron at once, but there the charge 0 lies 0.01 eV higher by a hydrogen-like estimate, so near that a negative U isn't shown.", "Counting from the valence-band top, the study from r²SCAN's energies, in the same gap, has (+1/−1) at 1.27 eV.", "At a charge of +1, it has 2 Ge at 1.64 Å. At a charge of −1, it has 1 Ge at 1.69 Å.", "The level (+1/−1) lies so near the conduction-band bottom that the charge −1 may not be stable.", "The remaining notes are on the crystal's structure and ground state.", "Another structure of this formula, a measured one (COD 9011999) in space group Fd-3m too but with its atoms arranged differently, lies 44 meV per atom below the crystal.", "At its size, the gap in r²SCAN is typically 20 to 40% too narrow, by our tests, and can be under half the real one."]}, "run_times": {"this_property": ["Our DFT code, r²SCAN single point (34 atoms, 16 k-points): 17 s on 4 vCPUs (AMD EPYC).", "Our DFT code, HSE06 single point with band energies (34 atoms, 16 k-points, bands at 1 k-point): 1.9 min on 32 vCPUs (AMD EPYC).", "Our DFT code, r²SCAN single point with band energies (34 atoms, 3×3×3 k-mesh, bands at 4 k-points): 10 s on 16 vCPUs (AMD EPYC).", "Our DFT code, r²SCAN DFPT Γ-point phonons, permittivity and Born charges with their ground state (34 atoms, 3×3×3 k-mesh, 4×4×4 k-mesh for the density and further k-points of its own for the field's response): 4.8 min on 16 vCPUs (AMD EPYC).", "pydefect, finite-size charge corrections, 13 runs: 2 to 4 s each on 4 vCPUs, summing to 33 s.", "Its runs, timed or not, include those on the perfect crystal, and the semilocal search for the defect's structures."]}}